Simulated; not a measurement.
{"formula": "CaInBi", "space_group": "Cmcm", "property": "band gap", "method": {"name": "HSE06, without phonons or spin–orbit coupling, but for the values that name the coupling", "program": "dft", "known_error": "In our tests HSE06 closed several narrow gaps, of up to 0.3 eV, and an optical one of 0.75 eV. A zero can also be false where the real crystal has a lower symmetry."}, "values": {"band_gap_eV": 0.0, "band_gap_with_spin_orbit_eV": 0.0}, "structure": {"cell": {"a": 4.358, "b": 17.649, "c": 5.011}, "sites": [["Ca", "4c", 0, 0.1645, 0.25], ["In", "4c", 0, 0.9637, 0.25], ["Bi", "4c", 0, 0.3477, 0.25]], "relaxed_in": "r²SCAN+rVV10", "starting_structure": "a guess, made by putting other elements into another crystal's structure, and relaxing or resizing it with learned potentials"}, "ground_state": {"method": "r²SCAN+rVV10", "program": "dft", "energy_above_hull_meV_per_atom": 0, "band_gap_eV": 0.0, "band_gap_with_spin_orbit_eV": 0.0, "magnetic_order": "none"}, "notes_on_the_results": {"notes": ["The valence and conduction bands overlap, by at least 0.33 eV.", "When HSE06 is made self-consistent with spin–orbit coupling, any gap is still under 0.05 eV.", "The remaining notes are on the crystal's structure and ground state.", "Spin–orbit coupling takes the ground state's density of states at the Fermi level from 0.06 to 0.08 per eV per atom."]}, "run_times": {"this_property": ["HSE06 single point with band energies (6 atoms, 72 k-points, bands at 7 k-points): 15 s on 16 vCPUs (AMD EPYC).", "HSE06+SOC single point with band energies (6 atoms, 72 k-points, bands at 2 k-points): 2.5 min on 16 vCPUs (AMD EPYC).", "Together these used 44 vCPU-minutes."]}}